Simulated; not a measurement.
{"formula": "CaAu4As", "space_group": "F-43m", "property": "optical response and colour of a metal", "method": {"name": "r²SCAN", "program": "dft", "known_error": "In our tests on 21 metals, its reflectance near 633 nm missed the measured one by 4 percentage points in the median, but by 19 to 28 in copper, TiN and AuAl₂, and in an earlier test by 38 in VN."}, "notes": ["The spectrum is that of independent particles, without local fields or spin–orbit coupling. The free electrons' damping isn't calculated, but taken as 0.1 eV. The transitions between bands are smeared by 0.1 eV, and their lifetimes, which would smooth peaks and dips, are left out.", "A reflectance is a flat surface's at normal incidence, and the colour is that of its mirror reflection in daylight. They and ε are means over polarisations. The film is free-standing and has that mean ε, and the sunlight is AM1.5G. The sphere is far smaller than the wavelength, and a value for a range is a mean over photon energy. The dip is the lowest clear local minimum from 390 to 750 nm, and its place is only rough.", "r²SCAN puts the filled d bands of Au too high, so any transitions from them begin too low, in a true metal by some tenths of an eV.", "The lowest plasmon is taken as the first energy at which ε₁ rises through zero with an ε₂ under 2, or under 5 if that zero is sharp. The strongest peak of energy loss can lie far higher. Over 8 eV ε₁ often grazes zero, so the plasmon can be many eV wide, and another zero could have counted. Its energy hasn't been tested against measurement."], "structure": {"cell": {"a": 7.849}, "sites": [["Ca", "4a", 0, 0, 0], ["Au", "16e", 0.6252, 0.6252, 0.6252], ["As", "4c", 0.25, 0.25, 0.25]], "relaxed_in": "r²SCAN", "starting_structure": "a guess, made by putting other elements into another crystal's structure, and relaxing or resizing it with learned potentials"}, "values": {"unscreened_plasma_energy_of_free_electrons_eV": 3.4, "lowest_plasmon_eV": 10.3, "interband_onset_eV": 0.34, "reflectance_percent": {"450 nm": 55, "550 nm": 57, "633 nm": 53, "650 nm": 52}, "permittivity_at_633_nm": {"ε1": 20, "ε2": 26}, "dip_in_reflectance": {"wavelength_nm": 490, "reflectance_percent": 47}, "interband_ε2": {"0.5 eV": 16, "0.75 eV": 26, "1 eV": 24, "1.25 eV": 12, "1.5 eV": 10, "2 eV": 28, "3 eV": 17, "5 eV": 8.7}, "colour_CIELAB": {"L*": 79, "a*": 1, "b*": 1, "C*": 1}, "sunlight_absorbed_by_an_opaque_piece_percent": 50, "daylight_through_a_10_nm_film_percent": 17, "absorption_of_a_small_sphere_in_water_um2_per_um3": {"400 to 700 nm": 10, "700 to 1350 nm": 5.2}, "mean_interband_ε2_from_800_to_2500_nm": 19}, "ground_state": {"method": "r²SCAN", "program": "dft", "energy_above_hull_meV_per_atom": 166, "magnetic_order": "none"}, "notes_on_the_results": {"notes": ["The mean ε₁ first rises through zero at 0.49 eV, but with an ε₂ of 23 that is too damped to count as a plasmon. The lowest zero that is sharp, or has little loss, is the plasmon at 10.30 eV.", "Up to 8 eV, the mean ε₂ of the transitions between bands has local peaks of 26 at 0.8 eV, 30 at 2.1 eV, 25 at 2.8 eV and 16 at 4.1 eV. It first reaches 1 at 0.34 eV. A clear window, in which it stays under 1 just above the plasmon, is looked for only where the plasmon lies under 5 eV.", "Between 0.5 and 5 eV, a small sphere of it in water absorbs with its most prominent peak at 3.84 eV, where its cross-section for each volume is 35 μm² per μm³ and ε is 0.23 + 11i. By 5 eV that cross-section has risen further, to 61. The sphere's plasmon needs ε₁ near −3.5 and a small ε₂."]}, "run_times": {"this_property": ["r²SCAN single point with independent-particle optics (6 atoms, 8×8×8 k-mesh, 92 bands, k·p interpolation between the k-points): 51 s on 4 vCPUs (Intel Xeon)."]}}